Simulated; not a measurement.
{"formula": "Rh3AuGa2", "space_group": "P4/mmm", "property": "relaxed structure and formation energy", "method": {"name": "r²SCAN", "program": "dft", "known_error": "On alloys and other crystals with few anions or none in our tests, it missed measured formation enthalpies by 0.05 eV per atom and volumes by 1.5% on average. Its competing phases and elements may have used any of our builds. Put on one zero, their energies agreed within 0.13 meV per atom in nine of ten, but about one magnetic run in fifty ended in another state."}, "notes": ["A learned potential took the relaxation's first steps, and DFT finished it. No distortion of lower symmetry was looked for, except any that an order of spins or orbitals brings, so the crystal may be unstable against one.", "The values with spin–orbit coupling rest on a further run, with no atom moved. All the others leave it out.", "The hull is built from a list of measured and predicted phases of these elements, in the same method. Most of those were relaxed by a learned potential and then loosely by DFT, which in a few left the potential's cell as it was.", "In our tests the cohesive energies of 22 transition metals missed by 0.4 eV per atom on average, and a compound carries its elements' errors in proportion.", "The states at the Fermi level are averaged over about 0.1 eV.", "A label such as Rh1 counts that element's sites, in the structure's order.", "The formation energy is relative to fcc Rh, fcc Au and α-Ga.", "Our list of phases has no other structure of this formula, so none was compared."], "values": {"formation_energy_eV_per_atom": -0.481, "energy_above_hull_meV_per_atom": 12, "cohesive_energy_eV_per_atom": 4.72, "band_gap_eV": 0.0, "states_at_fermi_level_per_eV_per_atom": 0.47, "unenhanced_sommerfeld_coefficient_mJ_per_K2_per_mol_of_atoms": 1.11, "density_g_per_cm3": 12.5, "volume_Å3_per_atom": 14.28, "magnetic_order": "none", "formation_energy_with_spin_orbit_eV_per_atom": -0.482, "band_gap_with_spin_orbit_eV": 0.0, "states_at_fermi_level_with_spin_orbit_per_eV_per_atom": 0.48, "dimensions_of_bonding": 3, "is_polar": false, "nearest_neighbours_Å": {"Rh–Ga": 2.51, "Rh–Au": 2.84}, "neighbours": {"Rh1": "8 Ga at 2.62 Å and 6 Rh (2 at 2.92 and 4 at 2.98 Å)", "Rh2": "4 Ga at 2.51 Å, 4 Au at 2.84 Å and 5 Rh (1 at 2.92 and 4 at 2.98 Å)", "Au": "8 Rh at 2.84 Å and 4 Au at 2.98 Å", "Ga": "8 Rh (4 at 2.51 and 4 at 2.62 Å) and 4 Ga at 2.98 Å"}, "shortest_distances_of_other_pairs_Å": {"Au–Ga": 3.27}, "lowest_mixture_of_other_formulas": [{"formula": "Rh5AuGa4", "space_group": "P4/mmm", "share_of_atoms": 0.833, "formation_energy_eV_per_atom": -0.591, "structure_is_from": "OQMD"}, {"formula": "Au", "share_of_atoms": 0.083}, {"formula": "Rh", "share_of_atoms": 0.083}], "energy_above_that_mixture_meV_per_atom": 12}, "structure": {"cell": {"a": 2.983, "c": 9.631}, "sites": [["Rh", "1a", 0, 0, 0], ["Rh", "2g", 0, 0, 0.3029], ["Au", "1d", 0.5, 0.5, 0.5], ["Ga", "2h", 0.5, 0.5, 0.1607]], "relaxed_in": "r²SCAN", "before_relaxation": {"source": "a calculated one from the Alexandria database", "space_group": "P4/mmm", "cell": {"a": 3.019, "c": 9.709}, "sites": [["Rh", "1a", 0, 0, 0], ["Rh", "2g", 0, 0, 0.304], ["Au", "1d", 0.5, 0.5, 0.5], ["Ga", "2h", 0.5, 0.5, 0.1613]]}}, "notes_on_the_results": {"notes": ["No lower state came from starting with parallel or opposed spins."]}, "run_times": {"relaxation_and_ground_state": ["The learned potential PET-MAD, first guess at the structure, which DFT may not use (6 atoms): 19 s on 4 vCPUs (AMD EPYC).", "r²SCAN single point, 12 runs: from 6 s (6 atoms, 400 k-points, light settings) to 25 s (12 atoms, 200 k-points, spin-polarised, light settings) on 4 vCPUs (AMD EPYC), summing to 2.8 min.", "r²SCAN relaxation (6 atoms, 486 k-points, 5 steps): 15 s on 4 vCPUs (AMD EPYC).", "r²SCAN single point with band energies (6 atoms, 484 k-points, bands at 247 k-points): 14 s on 4 vCPUs (AMD EPYC).", "r²SCAN single point with density of states (6 atoms, 200 k-points, 1,600-point k-mesh for the density of states): 15 s on 4 vCPUs (AMD EPYC).", "r²SCAN+SOC single point with density of states (6 atoms, 200 k-points, 1,600-point k-mesh for the density of states): 13 s on 16 vCPUs (AMD EPYC).", "Together these used 19 vCPU-minutes."]}}